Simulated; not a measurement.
{"formula": "Sr3AlBi3", "space_group": "Cmce", "property": "Bader charges", "method": {"name": "r²SCAN+rVV10, with Bader's analysis of the density", "program": "our DFT code", "known_error": "In our tests on over 100 crystals, our DFT code's and VASP's mean charges of an element differed by 0.01 e in the median, and by about 0.3 e at most, in perchlorates, where our DFT code's match a calculation with all the electrons."}, "notes": ["Sites are numbered by element in the order of the structure's list, and are given only where an element's atoms differ by 0.05 e or more.", "A Bader charge is not an oxidation state: in a salt it's usually smaller, and in an alloy it also counts how the atoms share the space.", "Our own script averages the atoms' charges, and gives any maximum of the density on a bond between two like atoms of a non-metal or metalloid to those atoms.", "The values leave out spin–orbit coupling.", "The remaining notes are on the crystal's structure and ground state.", "The ground state's band edges weren't searched for again with spin–orbit coupling, so its gap with that may be too wide. The ground state's two gaps alone don't show whether spin–orbit coupling has inverted the bands.", "Without spin–orbit coupling, the gap in r²SCAN+rVV10 of a compound of Pb, Bi or Po can be far wider than the real one, as it is in PbTe and Bi₂Te₃.", "With spin–orbit coupling a gap in r²SCAN+rVV10 is usually too narrow, unless the bands are inverted, so it needn't be nearer the real one than the gap without."], "values": {"mean_charges_e": {"Sr": 1.41, "Al": 1.29, "Bi": -1.83}, "charges_of_unlike_sites_e": {"Bi1": -1.8, "Bi2": -1.85}, "mean_basin_volumes_Å3": {"Sr": 22.3, "Al": 12.6, "Bi": 57.1}}, "structure": {"cell": {"a": 20.786, "b": 7.015, "c": 13.757}, "sites": [["Sr", "8f", 0, 0.1924, 0.1441], ["Sr", "16g", 0.1755, 0.1995, 0.8716], ["Al", "8d", 0.4135, 0, 0], ["Bi", "8f", 0, 0.2143, 0.3897], ["Bi", "16g", 0.1612, 0.2146, 0.6242]], "relaxed_in": "r²SCAN+rVV10", "starting_structure": "a calculated one from the Alexandria database"}, "ground_state": {"method": "r²SCAN+rVV10", "program": "our DFT code", "energy_above_hull_meV_per_atom": 0, "magnetic_order": "none"}, "run_times": {"this_property": ["Our DFT code, r²SCAN+rVV10 single point with Bader charges (28 atoms, 48 k-points): 42 s on 16 vCPUs (AMD EPYC)."]}}